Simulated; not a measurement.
{"formula": "MgZr2Ga9", "space_group": "P4/mmm", "property": "orbital make-up of the electronic states", "method": {"name": "r²SCAN, with Löwdin's projections of the states", "program": "our DFT code", "known_error": "In our tests on 61 crystals, our DFT code and VASP agreed within 0.05 eV on a centre and 1 point on a share nine times in ten, but another choice of orbitals often changes a share by 10 to 60% of itself, and typically moves a centre by 0.1 eV, or by 0.3 for an early metal's d and 0.7 for a metal's p."}, "notes": ["Our DFT code projects the states on free atoms' orbitals, made orthogonal by Löwdin's method, and our own script averages over energy, so counts and shares are approximate.", "A shell's centre is the mean energy of the middle 80% of its filled states, over all its element's atoms, and its marks are the means around their 10% and 90% points. Its count includes its share of the bonds, so a formally empty shell has one too.", "Energies are from the Fermi level, and states are counted down to −17 eV. A shell may have gaps between its marks, so its centre is a mean and needn't be a level. Weight in a distant band can pull a mark far out, and the centre too.", "Densities of states are of both spins, and are converged to about 5%, except beside narrow peaks and in dips. Those at the Fermi level are averaged over about 0.1 eV, so beside a steep edge they take in its tail.", "The rest of the states lies in shells that aren't named, such as most elements' outer s, or in no orbital, as between the atoms. Most metals' empty p shells aren't projected on, so their neighbours' counts and shares take in part of that weight."], "structure": {"cell": {"a": 4.072, "c": 12.475}, "sites": [["Mg", "1a", 0, 0, 0], ["Zr", "2g", 0, 0, 0.3387], ["Ga", "1c", 0.5, 0.5, 0], ["Ga", "2e", 0, 0.5, 0.5], ["Ga", "2h", 0.5, 0.5, 0.333], ["Ga", "4i", 0, 0.5, 0.1649]], "relaxed_in": "r²SCAN", "starting_structure": "a calculated one from the Alexandria database"}, "values": {"filled_shells": {"Zr 4d": {"electrons_per_atom": 3.3, "centre_eV": -2.78, "lower_mark_eV": -6.7, "upper_mark_eV": -0.5}, "Ga 4s": {"electrons_per_atom": 1.1, "centre_eV": -6.36, "lower_mark_eV": -10.2, "upper_mark_eV": -1.5}, "Ga 4p": {"electrons_per_atom": 2.1, "centre_eV": -4.06, "lower_mark_eV": -8.9, "upper_mark_eV": -1.0}}, "states_at_the_fermi_level_per_eV_per_atom": 0.41, "mean_states_per_eV_per_atom_in_ranges_from_the_fermi_level": {"−1.5 to 0 eV": 0.31, "−0.3 to 0 eV": 0.39, "0 to 0.3 eV": 0.36, "0 to 1.5 eV": 0.45}, "shares_at_the_fermi_level_percent": {"Ga 4p": 45, "Zr 4d": 27, "Ga 4s": 22, "the rest": 5}, "states_at_the_fermi_level_per_eV_per_atom_of_its_element": {"Zr 4d": 0.67, "Ga 4s": 0.12, "Ga 4p": 0.25}}, "ground_state": {"method": "r²SCAN", "program": "our DFT code", "energy_above_hull_meV_per_atom": 71, "magnetic_order": "none"}, "notes_on_the_results": {"notes": ["Within 1.5 eV of the Fermi level the density of states, per eV and atom and averaged over about 0.1 eV, is highest (0.55) at +1.05 eV. Within 1.5 eV of the Fermi level it is lowest (0.21) at −1.20 eV."]}, "run_times": {"this_property": ["Our DFT code, r²SCAN single point with density of states (12 atoms, 243 k-points, 1,536-point k-mesh for the density of states): 22 s on 16 vCPUs (AMD EPYC)."]}}